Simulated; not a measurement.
{"material": "Fm-3m Pd(100) on I-4 Zr₃Te(110)", "family": "joints between two conductors", "design": {"substrate": "Zr3Te", "film": "Pd", "fit": 1}, "method": "One abrupt interface between two stoichiometric slabs in vacuum, at 0 K, with the film strained to the substrate. Indices are on the axes of each space group's standard setting. Each crystal was relaxed beforehand in r²SCAN+rVV10 in VASP. The learned potential PET-MAD ranked its faces and endings, and with D3 chose the arrangement, and but for magnetic metals and some other magnets set the film's thinning and inner displacements and each slab's far face, which DFT holds as they are. r²SCAN+rVV10 in our DFT code (PAW, 480 eV, dipole correction) relaxed up to 6 Å on each side of the interface, and the same atoms of each slab alone, for up to three pairs of endings. The values are those of the pair with the highest work of separation less the cost of its two cuts, which is the potential's less what the bare slabs gain in DFT.", "check_against_measurements": {"summary": "The works were compared with published values for 30 pairs. The 6 pairs of solid elements, whose values rest on estimated surface energies, were 0.27 J/m² off (root mean square), but the 24 of a metal on a carbide, nitride or boride, mostly measured as liquid drops and then raised by 28% (the median by which the solid metals' calculated surface energies exceed their liquids' measured surface tensions), were 1.3 J/m² too high on average, and their differences hardly beat predicting none (1.15 against 1.26 J/m²). The work functions of 41 faces, nearly all of elements, were 0.31 eV off, and 0.11 eV too low on average. Works between other compounds, and the distance, are unchecked. About a fifth of the library was added after this comparison: most of its magnets, ordered alloys and semimetals, every crystal of over 24 atoms, and those with Pr, Nd or a noble gas.", "properties": {"work of separation": {"bar": "missed, with an error in a change of 1.18 J/m², against a bar of 0.45 and 1.44 for predicting no change", "least_change_taken_as_resolved": "1.45 J/m²"}, "contact potential": {"bar": "missed, with an error in a change of 0.41 eV, against a bar of 0.30 and 0.82 for predicting no change", "least_change_taken_as_resolved": "0.45 eV"}}}, "warnings": ["Nothing tests how far the two crystals would react in time, or whether this interface could be grown. Other faces, endings or oxygen contents can give very different values."], "substrate": {"formula": "Zr3Te", "space_group": "I-4", "lattice_lengths_A": [11.365, 11.365, 5.649], "face": "(110)", "cells_in_the_ending": 1, "outer_planes_before_relaxing": "Zr, Zr₂ at 1.3 Å, Zr₂ at 1.7 Å, Zr at 3.0 Å", "on_the_relaxed_bare_face": "each element's outermost atom lies at a depth of 0.0 Å for Zr and 3.3 Å for Te", "bare_work_function_eV": 3.56}, "film": {"formula": "Pd", "space_group": "Fm-3m", "lattice_lengths_A": [3.897, 3.897, 3.897], "face": "(100)", "cells_in_the_ending": 1, "outer_planes_before_relaxing": "Pd, Pd at 1.9 Å", "note": "The lattice lengths are the unstrained crystal's, and the bare levels the strained film's.", "bare_work_function_eV": 5.18}, "fit": "6 cells of Pd(100) on 1 of Zr₃Te(110), with [01-1] along [001], in 45.4 Å² and 68 atoms; the film is strained by +2.5% and −2.8% in the plane and +0.4% along its normal", "values": {"work_of_separation_J_per_m2": 5.29, "shortest_distance_across_A": 2.39, "contact_potential_eV": 1.63}, "standard_errors": {}, "definitions": {"work_of_separation_J_per_m2": "The energy to part the interface into two relaxed slabs, with the film still strained.", "shortest_distance_across_A": "The shortest distance between an atom of the substrate and one of the film.", "contact_potential_eV": "The film's work function less the substrate's, on the bare faces that join."}, "search": ["the learned potential PET-MAD, with D3's dispersion, relaxed 30 placings of 3 pairs of endings, and has a work of separation of 5.36 J/m² for this one", "Zr₃Te ends, before relaxing and in one cell of its face, in Zr, Zr₂ at 1.3 Å, Zr₂ at 1.7 Å, Zr at 3.0 Å"], "other_endings": ["in the same DFT with Zr₃Te ending in Zr₂, ZrTe at 0.6 Å, Te at 1.2 Å, Zr at 1.8 Å, which ranks 1.06 J/m² behind: contact potential +1.91 eV and work of separation 4.15 J/m², with a bare work function of 3.28 eV for Zr₃Te and Pd–Zr nearest across (its joined cell's furthest atom, of Te, moved 0.46 Å)"], "bonding": "shortest distance across 2.39 Å (Pd–Zr, the film's atom first); contacts within 1.17 times their covalent radii and 0.7 Å of both atoms' shortest: Pd–Zr 35.2 per nm² at 2.39–3.19 Å", "structure": {"cell_A": [[5.649, 0.0, 0.0], [2.824, 8.036, 0.0], [0.0, 0.0, 40.32]], "symbols": "Te Te Zr Zr Zr Zr Zr Zr Te Te Zr Zr Zr Zr Zr Zr Te Te Zr Zr Zr Zr Zr Zr Te Te Zr Zr Zr Zr Zr Zr Pd Pd Pd Pd Pd Pd Pd Pd Pd Pd Pd Pd Pd Pd Pd Pd Pd Pd Pd Pd Pd Pd Pd Pd Pd Pd Pd Pd Pd Pd Pd Pd Pd Pd Pd Pd", "substrate_atoms": 32, "positions_from_the_learned_potential_A": [[1.09, 1.33, 7.01], [7.21, 6.0, 7.56], [3.91, 0.93, 7.96], [4.36, 6.73, 8.3], [5.79, 3.67, 8.58], [2.8, 4.29, 9.92], [1.53, 1.29, 10.05], [6.93, 7.06, 10.38], [4.37, 1.97, 10.58], [4.1, 6.62, 11.14], [5.86, 4.21, 11.66], [5.72, 0.78, 12.91], [2.61, 2.53, 12.99], [2.61, 5.51, 13.33], [5.72, 7.26, 13.41], [5.86, 3.85, 14.65], [4.11, 1.44, 15.22], [4.37, 6.08, 15.74], [1.29, 0.98, 15.89], [7.18, 6.75, 16.2], [2.75, 3.77, 16.4], [5.6, 4.34, 17.93], [4.32, 1.36, 18.14], [4.13, 7.16, 18.49], [1.5, 2.01, 18.63], [6.95, 6.69, 19.13], [3.11, 4.25, 19.46], [2.8, 0.78, 21.04], [5.53, 2.36, 21.2], [5.43, 5.45, 21.25], [2.79, 7.2, 21.58], [2.67, 4.05, 22.14], [5.52, 7.23, 33.31], [4.11, 5.89, 31.39], [5.52, 7.23, 29.45], [4.1, 5.9, 27.5], [5.54, 7.27, 25.49], [4.15, 5.91, 23.56], [2.7, 7.23, 33.31], [6.93, 5.89, 31.39], [2.7, 7.23, 29.45], [6.94, 5.9, 27.51], [2.71, 7.24, 25.49], [6.89, 5.93, 23.5], [5.52, 1.87, 33.31], [4.11, 0.53, 31.39], [5.52, 1.87, 29.45], [4.1, 0.52, 27.52], [5.52, 1.79, 25.65], [4.18, 0.59, 23.36], [2.7, 1.87, 33.31], [1.28, 0.53, 31.39], [2.7, 1.87, 29.45], [1.3, 0.51, 27.51], [2.7, 1.85, 25.55], [1.41, 0.58, 23.34], [5.52, 4.55, 33.31], [4.11, 3.21, 31.39], [5.52, 4.55, 29.45], [4.09, 3.21, 27.52], [5.52, 4.59, 25.64], [4.23, 3.17, 23.74], [2.7, 4.55, 33.31], [1.28, 3.21, 31.39], [2.7, 4.55, 29.45], [1.29, 3.21, 27.52], [2.68, 4.57, 25.54], [1.11, 3.15, 23.74]], "relaxed_positions_A": [[1.09, 1.33, 7.01], [7.21, 6.0, 7.56], [3.91, 0.93, 7.96], [4.36, 6.73, 8.3], [5.79, 3.67, 8.58], [2.8, 4.29, 9.92], [1.53, 1.29, 10.05], [6.93, 7.06, 10.38], [4.37, 1.97, 10.58], [4.1, 6.62, 11.14], [5.86, 4.21, 11.66], [5.72, 0.78, 12.91], [2.61, 2.53, 12.99], [2.61, 5.51, 13.33], [5.72, 7.26, 13.41], [5.86, 3.85, 14.65], [4.11, 1.44, 15.22], [4.37, 6.08, 15.74], [1.29, 0.98, 15.89], [7.18, 6.75, 16.2], [2.75, 3.77, 16.4], [5.6, 4.27, 17.89], [4.32, 1.3, 18.18], [4.13, 7.06, 18.46], [1.49, 1.94, 18.66], [6.93, 6.61, 19.11], [3.11, 4.21, 19.5], [2.78, 0.76, 21.1], [5.49, 2.38, 21.21], [5.4, 5.47, 21.27], [2.77, 7.21, 21.54], [2.64, 4.04, 22.16], [5.51, 7.24, 33.38], [4.1, 5.9, 31.45], [5.51, 7.24, 29.51], [4.1, 5.91, 27.56], [5.53, 7.28, 25.53], [4.12, 5.93, 23.59], [2.69, 7.24, 33.38], [6.92, 5.9, 31.45], [2.69, 7.24, 29.51], [6.93, 5.92, 27.56], [2.7, 7.25, 25.55], [6.89, 5.95, 23.53], [5.51, 1.88, 33.38], [4.1, 0.54, 31.45], [5.51, 1.88, 29.51], [4.08, 0.53, 27.58], [5.5, 1.81, 25.69], [4.15, 0.59, 23.4], [2.69, 1.88, 33.38], [1.27, 0.54, 31.45], [2.69, 1.88, 29.51], [1.29, 0.53, 27.58], [2.68, 1.86, 25.59], [1.36, 0.58, 23.37], [5.51, 4.56, 33.38], [4.1, 3.22, 31.45], [5.51, 4.56, 29.51], [4.08, 3.22, 27.57], [5.5, 4.6, 25.67], [4.22, 3.18, 23.76], [2.69, 4.56, 33.38], [1.27, 3.22, 31.45], [2.69, 4.56, 29.51], [1.28, 3.22, 27.58], [2.68, 4.58, 25.6], [1.11, 3.17, 23.77]], "largest_force_eV_per_A": 0.021}, "run_times": ["structure search with the learned potential PET-MAD and D3 (68 atoms): 108 s on 16 vCPUs (AMD EPYC).", "r²SCAN+rVV10 relaxation of a slab in our DFT code, 5 runs (32 to 68 atoms): 27 to 210 s each on 16 vCPUs (AMD EPYC).", "r²SCAN+rVV10 single point of a slab in our DFT code, 5 runs (32 to 68 atoms): 23 to 166 s each on 16 vCPUs (AMD EPYC, Intel Xeon)."]}